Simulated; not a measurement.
{"formula": "Zn2Ga6Al", "space_group": "R3", "property": "Bader charges", "method": {"name": "r²SCAN, with Bader's analysis of the density", "program": "our DFT code", "known_error": "In our tests on over 100 crystals, our DFT code's and VASP's mean charges of an element differed by 0.01 e in the median, and by about 0.3 e at most, in perchlorates, where our DFT code's match a calculation with all the electrons."}, "notes": ["Sites are numbered by element in the order of the structure's list, and are given only where an element's atoms differ by 0.05 e or more.", "A Bader charge is not an oxidation state: in a salt it's usually smaller, and in an alloy it also counts how the atoms share the space.", "Our own script averages the atoms' charges, and gives any maximum of the density on a bond between two like atoms of a non-metal or metalloid to those atoms.", "Electrons between the atoms, as in an electride, count as an atom's unless the density has a maximum there."], "caution": "The crystal's structure or ground state is in some doubt; see the notes after the results.", "structure": {"cell": {"a": 6.072, "c": 15.07}, "sites": [["Zn", "3a", 0, 0, 0], ["Zn", "3a", 0, 0, 0.1671], ["Ga", "9b", 0.064, 0.4225, 0.2396], ["Ga", "9b", 0.0852, 0.6771, 0.4254], ["Al", "3a", 0, 0, 0.3356]], "relaxed_in": "r²SCAN", "starting_structure": "a calculated one from the Alexandria database"}, "values": {"mean_charges_e": {"Zn": -0.15, "Ga": -0.13, "Al": 1.07}, "charges_of_unlike_sites_e": {"Zn1": 0.02, "Zn2": -0.32, "Ga1": -0.06, "Ga2": -0.2}, "mean_basin_volumes_Å3": {"Zn": 16.2, "Ga": 19.2, "Al": 12.7}}, "ground_state": {"method": "r²SCAN", "program": "our DFT code", "energy_above_hull_meV_per_atom": 109, "magnetic_order": "none"}, "notes_on_the_results": {"notes": ["The remaining notes are on the crystal's structure and ground state.", "The crystal's relaxation moved far from the starting structure."]}, "run_times": {"this_property": ["Our DFT code, r²SCAN single point with Bader charges (9 atoms, 8×8×8 k-mesh): 44 s on 4 vCPUs (AMD EPYC)."]}}